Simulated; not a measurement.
{"formula": "SrIn2O4", "space_group": "Fd-3m", "property": "band gap under pressure", "method": {"name": "r²SCAN, from cells of slightly less and more volume with the shape and atoms relaxed, at 0 K", "program": "dft", "known_error": "In our tests of r²SCAN on nine mostly stiff crystals without moments, the gap's dE/d ln V was on average 1.0 eV from the measured one and its dE/dP 7 meV per GPa, though a soft crystal's error per GPa can be many times that."}, "notes": ["The remaining notes are on the crystal's structure and ground state.", "The gap of an oxide of Zn, Cd, In or tetravalent Sn in r²SCAN is often half the real one."], "values": {"gap_slope_with_pressure_meV_per_GPa": 36.6, "gap_slope_with_log_volume_eV": -4.72, "least_direct_gap_slope_with_log_volume_eV": -5.14, "hydrostatic_bulk_modulus_GPa": 129}, "structure": {"origin_choice": 2, "cell": {"a": 9.471}, "sites": [["Sr", "8a", 0.125, 0.125, 0.125], ["In", "16d", 0.5, 0.5, 0.5], ["O", "32e", 0.2681, 0.2681, 0.2681]], "relaxed_in": "r²SCAN", "starting_structure": "a calculated one from the Alexandria database"}, "ground_state": {"method": "r²SCAN", "program": "dft", "energy_above_hull_meV_per_atom": 60, "band_gap_eV": 2.39, "magnetic_order": "none"}, "notes_on_the_results": {"notes": ["With 2% less and more volume (steps of 0.02 in ln V), and the shape and atoms relaxed, the pressure changes by +2.70 and −2.47 GPa, which is a bulk modulus of 129 GPa.", "The r²SCAN gap changes by +95 meV when squeezed and by −94 meV when stretched, so dE/d ln V is −4.72 eV and dE/dP is 36.6 meV per GPa.", "The least direct gap changes by +103 meV when squeezed and by −102 meV when stretched, so its dE/d ln V is −5.14 eV and its dE/dP is 39.8 meV per GPa.", "The remaining notes are on the crystal's structure and ground state.", "The crystal lies 60 meV per atom above another structure of this formula, a measured one (COD 2002261) in space group Pnma."]}, "run_times": {"this_property": ["r²SCAN relaxation in a fixed cell, 3 runs (14 atoms, 6×6×6 k-mesh): from 6 s (2 steps) to 8 s (3 steps) on 16 vCPUs (AMD EPYC), summing to 20 s.", "r²SCAN single point with band energies, 3 runs (14 atoms, 4×4×4 k-mesh, bands at 22 k-points): 13 s each on 4 vCPUs (AMD EPYC), summing to 39 s.", "Together these used 7.9 vCPU-minutes."]}}